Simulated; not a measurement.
{"formula": "In6Sn2Bi", "space_group": "C2/c", "property": "electric field gradients and quadrupole couplings", "method": {"name": "r²SCAN", "program": "dft", "known_error": "In our tests on 74 crystals, 83 quadrupole couplings of various elements lay typically 10% from the measured ones, and within 25% four times in five, though small ones can be far off."}, "notes": ["The gradients are for atoms at rest. Vzz is the tensor's principal value of largest size. A coupling is the size of eQVzz/h, for the isotope's tabulated quadrupole moment Q (Stone, IAEA, INDC(NDS)-0833, 2021, and for Bi arXiv:2503.19488). A site's number counts its element's sites in the structure's order. The gradients are calculated with harder PAW data than usual, which can change the gradients at elements other than Bi by about a tenth.", "Spin–orbit coupling is left out, which can move the gradients at and beside In, Sn and Bi. In our tests it moved some heavy elements' by next to nothing, and Bi's in Bi₂Se₃ by over half.", "The remaining notes are on the crystal's structure and ground state.", "r²SCAN puts grey tin, the reference for Sn, about 0.1 eV per atom too far below white tin, the metal (against the real difference in Mehl et al., arXiv:2010.07168). So a metal's formation energy can be about 0.1 eV too high for each Sn atom, as our fit to measured intermetallics also finds, with a wide scatter. That changes its energy above the hull only where elemental Sn is a competing phase."], "caution": "Some of these results are doubtful; see the notes after them.", "structure": {"cell": {"a": 13.873, "b": 12.024, "c": 6.881, "beta": 118.12}, "sites": [["In", "8f", 0.0416, 0.158, 0.5023], ["In", "8f", 0.1986, 0.309, 0.1665], ["In", "8f", 0.1548, 0.3899, 0.5274], ["Sn", "8f", 0.1624, 0.0626, 1.0025], ["Bi", "4e", 0, 0.5869, 0.25]], "relaxed_in": "r²SCAN", "starting_structure": "a calculated one from the Alexandria database"}, "values": {"sites": {"In1": {"Vzz_1e21_V_per_m2": 5.86, "asymmetry": 0.86, "isotope": "115In", "quadrupole_coupling_size_MHz": 109, "highest_NQR_line_MHz": 17.1}, "In2": {"Vzz_1e21_V_per_m2": -3.82, "asymmetry": 0.51, "isotope": "115In", "quadrupole_coupling_size_MHz": 71.3, "highest_NQR_line_MHz": 11.6}, "In3": {"Vzz_1e21_V_per_m2": -5.17, "asymmetry": 0.31, "isotope": "115In", "quadrupole_coupling_size_MHz": 96.5, "highest_NQR_line_MHz": 16.0}, "Sn": {"Vzz_1e21_V_per_m2": -5.95, "asymmetry": 0.67}, "Bi": {"Vzz_1e21_V_per_m2": 6.07, "asymmetry": 0.49, "Vzz_axis": "along c", "isotope": "209Bi", "quadrupole_coupling_size_MHz": 62.0, "highest_NQR_line_MHz": 10.1}}}, "ground_state": {"method": "r²SCAN", "program": "dft", "energy_above_hull_meV_per_atom": 67, "magnetic_order": "none"}, "notes_on_the_results": {"notes": ["At Bi, a coarser mesh of k-points changes the gradient by 9%.", "By Löwdin's projections, Bi's p orbital along the axis of Vzz holds 1.02 electrons, and the two across it 1.05 each on average. These counts move charge from anions to cations, so they compare only between sites with like neighbours, and to about 0.03 electron. In our tests an imbalance of under 0.2 electron followed the gradient poorly.", "At In1, In2, In3 and Sn, a coarser mesh of k-points may change the gradient by up to a quarter, or by 0.04 × 10²¹ V/m² where it is small.", "Where the asymmetry is near 1, Vzz's sign and axis say little.", "The remaining notes are on the crystal's structure and ground state.", "The crystal's relaxation moved far from the starting structure."]}, "run_times": {"this_property": ["r²SCAN single point with electric field gradients, 2 runs (18 atoms, 800 eV cutoff): 1.8 min (160 k-points) and 3.6 min (384 k-points) on 16 vCPUs (Intel Xeon).", "r²SCAN single point (18 atoms, 160 k-points): 17 s on 16 vCPUs (AMD EPYC).", "Together these used 92 vCPU-minutes."]}}